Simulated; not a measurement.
{"formula": "Ra2La2Mn4O11", "space_group": "Cmmm", "property": "electric field gradients and quadrupole couplings", "method": {"name": "r²SCAN+U (U = 1.7 eV on Mn)", "program": "dft", "known_error": "In our tests on 74 crystals, none a known magnet or with a U, 83 quadrupole couplings lay typically 10% from the measured ones, but small ones can be far off, and in four salts with nearly degenerate d orbitals Fe's Mössbauer splittings were mostly 1.6 to 3 times too large."}, "notes": ["The gradients are for atoms at rest. Vzz is the tensor's principal value of largest size. A coupling is the size of eQVzz/h, for the isotope's tabulated quadrupole moment Q (Stone, IAEA, INDC(NDS)-0833, 2021). A site's number counts its element's sites in the structure's order.", "We haven't compared a gradient at Ra with measurement, so the known error doesn't cover it.", "The gradients are those of the magnetic state, whose order, uneven filling of the orbitals or slight distortion can give a site a gradient or an asymmetry that the structure's symmetry forbids. Where it makes a site's atoms differ, the largest is given. An NQR line leaves out the hyperfine field of that order, which would split it.", "The values leave out spin–orbit coupling.", "The remaining notes are on the crystal's structure and ground state.", "Nearly all the compounds of Ra from which the hull is built are copies of like elements' compounds, so a missing competing phase is likelier than usual.", "In our tests on oxides, the gap in r²SCAN with a U missed measured ones by 0.5 eV on average, and was about as often too wide as too narrow.", "r²SCAN+U can choose the wrong magnetic order, or give one to a crystal that really has none."], "caution": "Some of these results are doubtful; see the notes after them.", "values": {"sites": {"Ra": {"Vzz_1e21_V_per_m2": 15.9, "asymmetry": 0.99}, "La": {"Vzz_1e21_V_per_m2": 4.99, "asymmetry": 0.42, "isotope": "139La", "quadrupole_coupling_size_MHz": 24.9, "highest_NQR_line_MHz": 5.24}, "Mn1": {"Vzz_1e21_V_per_m2": -3.51, "asymmetry": 0.03, "Vzz_axis": "along a (towards a neighbouring O)", "isotope": "55Mn", "quadrupole_coupling_size_MHz": 28.0, "highest_NQR_line_MHz": 8.41}, "Mn2": {"Vzz_1e21_V_per_m2": 0.92, "asymmetry": 0.04, "Vzz_axis": "along a", "isotope": "55Mn", "quadrupole_coupling_size_MHz": 7.36, "highest_NQR_line_MHz": 2.21}, "O1": {"Vzz_1e21_V_per_m2": 6.52, "asymmetry": 0.27, "isotope": "17O", "quadrupole_coupling_size_MHz": 4.04, "highest_NQR_line_MHz": 1.19}, "O2": {"Vzz_1e21_V_per_m2": 8.47, "asymmetry": 0.51, "isotope": "17O", "quadrupole_coupling_size_MHz": 5.24, "highest_NQR_line_MHz": 1.5}, "O3": {"Vzz_1e21_V_per_m2": 7.62, "asymmetry": 0.36, "isotope": "17O", "quadrupole_coupling_size_MHz": 4.71, "highest_NQR_line_MHz": 1.38}, "O4": {"Vzz_1e21_V_per_m2": 9.01, "asymmetry": 0.15, "isotope": "17O", "quadrupole_coupling_size_MHz": 5.58, "highest_NQR_line_MHz": 1.67}, "O5": {"Vzz_1e21_V_per_m2": 6.08, "asymmetry": 0.39, "isotope": "17O", "quadrupole_coupling_size_MHz": 3.76, "highest_NQR_line_MHz": 1.1}}}, "structure": {"cell": {"a": 8.299, "b": 15.607, "c": 3.893}, "sites": [["Ra", "4e", 0.25, 0.25, 0], ["La", "4g", 0.2672, 0, 0], ["Mn", "4j", 0, 0.1185, 0.5], ["Mn", "4j", 0, 0.3761, 0.5], ["O", "2c", 0.5, 0, 0.5], ["O", "4i", 0, 0.0944, 0], ["O", "4i", 0, 0.3848, 0], ["O", "4j", 0, 0.2544, 0.5], ["O", "8q", 0.2285, 0.1047, 0.5]], "relaxed_in": "r²SCAN+U (U = 1.7 eV on Mn)", "starting_structure": "a guess, made by putting other elements into another crystal's structure, with its cell estimated from like compounds, by learned potentials and a fit to DFT's volumes"}, "ground_state": {"method": "r²SCAN+U", "program": "dft", "energy_above_hull_meV_per_atom": 0, "magnetic_order": "antiferromagnetic"}, "notes_on_the_results": {"notes": ["By Löwdin's projections, Mn1's d orbitals hold 5.08 electrons, and dxy + dx²−y² − (dxz + dyz)/2 − dz² is +0.17, with z along the axis of Vzz; Mn2's d orbitals hold 5.06 electrons, and dxy + dx²−y² − (dxz + dyz)/2 − dz² is −0.31, with z along the axis of Vzz. These counts move charge from anions to cations, so they compare only between sites with like neighbours, and to about 0.03 electron. A positive imbalance makes Vzz more positive, but uneven p orbitals, which aren't counted, often outweigh it.", "Where the asymmetry is near 1, Vzz's sign and axis say little.", "The remaining notes are on the crystal's structure and ground state.", "The electrons with a U may settle in several states, and this is the lowest that a search found in this cell."]}, "run_times": {"this_property": ["r²SCAN+U single point with electric field gradients (38 atoms, 96 k-points, spin-polarised): 47 s on 16 vCPUs (Intel Xeon).", "r²SCAN+U single point (38 atoms, 96 k-points, spin-polarised): 63 s on 16 vCPUs (Intel Xeon).", "Together these used 29 vCPU-minutes."]}}